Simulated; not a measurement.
{"material": "P6₃/mmc Hf(0001) on Fm-3m LuS(100)", "family": "joints between two conductors", "design": {"substrate": "LuS", "film": "Hf", "fit": 1}, "method": "One abrupt interface between two stoichiometric slabs in vacuum, at 0 K, with the film strained to the substrate. Indices are on the axes of each space group's standard setting. Each crystal was relaxed beforehand in r²SCAN+rVV10 in VASP. The learned potential PET-MAD ranked its faces and endings, and with D3 chose the arrangement, and but for magnetic metals and some other magnets set the film's thinning and inner displacements and each slab's far face, which DFT holds as they are. r²SCAN+rVV10 in our DFT code (PAW, 480 eV, dipole correction) relaxed up to 6 Å on each side of the interface, and the same atoms of each slab alone, for up to three pairs of endings. The values are those of the pair with the highest work of separation less the cost of its two cuts, which is the potential's less what the bare slabs gain in DFT.", "check_against_measurements": {"summary": "The works were compared with published values for 30 pairs. The 6 pairs of solid elements, whose values rest on estimated surface energies, were 0.27 J/m² off (root mean square), but the 24 of a metal on a carbide, nitride or boride, mostly measured as liquid drops and then raised by 28% (the median by which the solid metals' calculated surface energies exceed their liquids' measured surface tensions), were 1.3 J/m² too high on average, and their differences hardly beat predicting none (1.15 against 1.26 J/m²). The work functions of 41 faces, nearly all of elements, were 0.31 eV off, and 0.11 eV too low on average. Works between other compounds, and the distance, are unchecked. About a fifth of the library was added after this comparison: most of its magnets, ordered alloys and semimetals, every crystal of over 24 atoms, and those with Pr, Nd or a noble gas.", "properties": {"work of separation": {"bar": "missed, with an error in a change of 1.18 J/m², against a bar of 0.45 and 1.44 for predicting no change", "least_change_taken_as_resolved": "1.45 J/m²"}, "contact potential": {"bar": "missed, with an error in a change of 0.41 eV, against a bar of 0.30 and 0.82 for predicting no change", "least_change_taken_as_resolved": "0.45 eV"}}}, "known_limit": "Where our DFT code holds a lanthanide's 4f shell in the core, it uses pslibrary's PAW files with an added f projector. That projector was set by agreement with VASP, so a repeat in VASP isn't wholly independent.", "warnings": ["The 4f electrons of Lu are held in the core, as for a trivalent atom, by pslibrary's PAW files with an added f projector that was set by agreement with VASP.", "Nothing tests how far the two crystals would react in time, or whether this interface could be grown. Other faces, endings or oxygen contents can give very different values."], "substrate": {"formula": "LuS", "space_group": "Fm-3m", "lattice_lengths_A": [5.339, 5.339, 5.339], "face": "(100)", "cells_in_the_ending": 1, "outer_planes_before_relaxing": "LuS, LuS at 2.7 Å", "on_the_relaxed_bare_face": "each element's outermost atom lies at a depth of 0.0 Å for S and 0.4 Å for Lu", "bare_work_function_eV": 2.45}, "film": {"formula": "Hf", "space_group": "P6_3/mmc", "lattice_lengths_A": [3.183, 3.183, 5.022], "face": "(0001)", "cells_in_the_ending": 1, "outer_planes_before_relaxing": "Hf, Hf at 2.5 Å", "note": "The lattice lengths are the unstrained crystal's, and the bare levels the strained film's.", "bare_work_function_eV": 4.68}, "fit": "5 cells of Hf(0001) on 3 of LuS(100), with [1-100] along [001], in 42.8 Å² and 55 atoms; the film is strained by +0.7% and −3.1% in the plane and +0.4% along its normal", "values": {"work_of_separation_J_per_m2": 2.21, "shortest_distance_across_A": 2.66, "contact_potential_eV": 2.23}, "standard_errors": {}, "definitions": {"work_of_separation_J_per_m2": "The energy to part the interface into two relaxed slabs, with the film still strained.", "shortest_distance_across_A": "The shortest distance between an atom of the substrate and one of the film.", "contact_potential_eV": "The film's work function less the substrate's, on the bare faces that join."}, "search": ["the learned potential PET-MAD, with D3's dispersion, relaxed 32 placings, and has a work of separation of 2.32 J/m² for this one", "LuS ends, before relaxing and in one cell of its face, in LuS, LuS at 2.7 Å", "Hf ends, before relaxing and in one cell of its face, in Hf, Hf at 2.5 Å"], "other_endings": [], "bonding": "shortest distance across 2.66 Å (Hf–S, the film's atom first); contacts within 1.17 times their covalent radii and 0.7 Å of both atoms' shortest: Hf–S 7.0 per nm² at 2.66–3.27 Å, Hf–Lu 7.0 per nm² at 2.87–3.18 Å", "structure": {"cell_A": [[3.776, 3.776, 0.0], [-7.551, 3.776, 0.0], [0.0, 0.0, 38.4]], "symbols": "Lu S Lu S Lu S Lu S Lu S Lu S Lu S Lu S Lu S Lu S Lu S Lu S Lu S Lu S Lu S Hf Hf Hf Hf Hf Hf Hf Hf Hf Hf Hf Hf Hf Hf Hf Hf Hf Hf Hf Hf Hf Hf Hf Hf Hf", "substrate_atoms": 30, "positions_from_the_learned_potential_A": [[-3.77, 3.77, 7.59], [-1.89, 5.66, 7.27], [-1.89, 5.66, 10.1], [-3.78, 3.78, 10.16], [-3.78, 3.78, 12.79], [-1.89, 5.66, 12.79], [-1.89, 5.66, 15.45], [-3.78, 3.78, 15.47], [-3.76, 3.76, 18.18], [-1.89, 5.67, 18.07], [-3.77, 7.55, 7.59], [-5.66, 5.66, 7.27], [-5.66, 5.66, 10.1], [-0.0, 0.0, 10.16], [0.0, 0.0, 12.79], [-5.66, 5.66, 12.79], [-5.66, 5.67, 15.52], [0.0, 0.0, 15.55], [0.0, 0.0, 18.57], [1.89, 1.89, 18.23], [0.0, 3.77, 7.59], [-1.89, 1.89, 7.27], [-1.89, 1.89, 10.1], [-0.0, 3.78, 10.16], [0.0, 3.78, 12.79], [-1.89, 1.89, 12.79], [-1.89, 1.89, 15.45], [0.0, 3.77, 15.46], [-0.02, 3.79, 18.17], [-1.88, 1.88, 18.06], [-1.5, 5.25, 31.13], [0.22, 4.71, 28.7], [-1.5, 5.25, 26.13], [0.25, 4.77, 23.5], [-1.56, 5.36, 20.69], [-3.77, 7.51, 31.13], [-5.82, 3.2, 28.7], [-3.76, 7.52, 26.13], [-5.74, 3.14, 23.64], [-3.78, 7.51, 21.51], [-4.52, 4.49, 31.13], [-2.8, 3.95, 28.7], [-4.52, 4.5, 26.13], [-2.75, 3.99, 23.51], [-4.54, 4.51, 21.13], [-2.26, 2.22, 31.13], [-0.53, 1.69, 28.7], [-2.25, 2.23, 26.13], [-0.6, 1.78, 23.63], [-2.17, 2.2, 20.69], [0.76, 2.98, 31.13], [-5.06, 6.22, 28.7], [0.77, 2.99, 26.13], [-5.16, 6.14, 23.65], [0.78, 2.97, 21.1]], "relaxed_positions_A": [[-3.77, 3.77, 7.59], [-1.89, 5.66, 7.27], [-1.89, 5.66, 10.1], [-3.78, 3.78, 10.16], [-3.78, 3.78, 12.79], [-1.89, 5.66, 12.79], [-1.88, 5.65, 15.48], [-3.78, 3.78, 15.46], [-3.76, 3.76, 18.14], [-1.9, 5.67, 18.07], [-3.77, 7.55, 7.59], [-5.66, 5.66, 7.27], [-5.66, 5.66, 10.1], [-0.0, 0.0, 10.16], [0.0, 0.0, 12.79], [-5.66, 5.66, 12.79], [-5.67, 5.66, 15.53], [-0.0, -0.0, 15.55], [0.01, 0.01, 18.68], [1.9, 1.9, 18.2], [0.0, 3.77, 7.59], [-1.89, 1.89, 7.27], [-1.89, 1.89, 10.1], [-0.0, 3.78, 10.16], [0.0, 3.78, 12.79], [-1.89, 1.89, 12.79], [-1.9, 1.9, 15.48], [0.0, 3.77, 15.46], [-0.02, 3.79, 18.13], [-1.88, 1.88, 18.07], [-1.51, 5.25, 31.11], [0.21, 4.72, 28.67], [-1.5, 5.26, 26.1], [0.25, 4.75, 23.47], [-1.55, 5.36, 20.69], [-3.78, 7.52, 31.11], [-5.83, 3.21, 28.67], [-3.77, 7.53, 26.1], [-5.71, 3.11, 23.62], [-3.77, 7.51, 21.55], [-4.53, 4.5, 31.11], [-2.81, 3.96, 28.67], [-4.53, 4.51, 26.1], [-2.75, 3.98, 23.47], [-4.56, 4.53, 21.12], [-2.27, 2.23, 31.11], [-0.54, 1.7, 28.67], [-2.26, 2.24, 26.1], [-0.62, 1.8, 23.61], [-2.18, 2.21, 20.69], [0.75, 2.99, 31.11], [-5.07, 6.23, 28.67], [0.76, 3.0, 26.1], [-5.18, 6.11, 23.64], [0.8, 2.97, 21.09]], "largest_force_eV_per_A": 0.025}, "run_times": ["structure search with the learned potential PET-MAD and D3 (55 atoms): 71 s on 16 vCPUs (AMD EPYC).", "r²SCAN+rVV10 relaxation of a slab in our DFT code, 3 runs (25 to 55 atoms): 81 to 505 s each on 16 vCPUs (Intel Xeon).", "r²SCAN+rVV10 single point of a slab in our DFT code, 2 runs (30 to 55 atoms): 61 to 401 s each on 16 vCPUs (Intel Xeon).", "r²SCAN+rVV10 single point of a slab in our DFT code (25 atoms): 75 s on 16 vCPUs (Intel Xeon)."]}